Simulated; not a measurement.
{"formula": "Ba2TiGe2O8", "space_group": "P4bm", "property": "relaxed structure and ground state", "method": {"name": "r²SCAN", "program": "dft", "in_general": "The crystal is relaxed with density functional theory in a plane-wave PAW code, using r²SCAN, a meta-GGA functional, with spin. DFT starts from a learned potential's guess (PET-MAD or PET-OMat) where that lies near the starting structure, and from the starting structure too where the guess goes far. A few collinear magnetic orders are tried wherever a moment survives, and the relaxation keeps the starting symmetry unless such an order lowers it. All this is at 0 K, for perfectly ordered crystals, without zero-point energy, spin–orbit coupling, a Hubbard U or long-range dispersion forces."}, "values": {"volume_Å3_per_atom": 15.84, "density_g_per_cm3": 4.8, "formation_energy_eV_per_atom": -2.696, "cohesive_energy_eV_per_atom": 5.71, "band_gap_eV": 4.5, "least_direct_gap_eV": 4.56, "magnetic_order": "none"}, "structure": {"cell": {"a": 8.762, "c": 5.365}, "sites": [["Ba", "4c", 0.172, 0.672, 0], ["Ti", "2a", 0, 0, 0.4425], ["Ge", "4c", 0.3681, 0.8681, 0.4784], ["O", "2a", 0, 0, 0.7568], ["O", "2b", 0.5, 0, 0.3414], ["O", "4c", 0.3729, 0.8729, 0.7972], ["O", "8d", 0.0806, 0.1985, 0.3296]], "relaxed_in": "r²SCAN", "starting_structure": "a measured one from the Crystallography Open Database", "before_relaxation": {"space_group": "Cmm2", "cell": {"a": 12.292, "b": 12.31, "c": 5.366}, "sites": [["Ba", "4d", 0.1723, 0, 0], ["Ba", "4e", 0, 0.3277, 0.0007], ["Ti", "4c", 0.25, 0.25, 0.5377], ["Ge", "4d", 0.3695, 0, 0.5037], ["Ge", "4e", 0, 0.1325, 0.5142], ["O", "2a", 0, 0, 0.6548], ["O", "2b", 0, 0.5, 0.6348], ["O", "4c", 0.25, 0.25, 0.2177], ["O", "4d", 0.3734, 0, 0.189], ["O", "4e", 0, 0.1246, 0.1925], ["O", "8f", 0.1143, 0.1914, 0.6548], ["O", "8f", 0.1922, 0.3924, 0.6368]]}}, "measured": ["Measured at an unlisted temperature, in space group Cmm2: a = 12.292 Å, b = 12.310 Å and c = 5.366 Å (Nippon Kagaku Kaishi, page 1557, 1981; COD 1535735). The relaxed volume is 1.5% larger. The relaxed crystal is more symmetric than the measured one: its cell's shape differs by strains of up to 0.5%, and its atoms are displaced by up to 0.10 Å."], "notes_on_the_results": {"notes": ["Relaxed Ba₂TiGe₂O₈: space group P4bm, 26 atoms in the primitive cell, 15.84 Å³ per atom, 4.80 g/cm³", "The crystal began in space group Cmm2 with 26 atoms in the primitive cell, and ended within 0.03 Å of this higher symmetry.", "Neighbours: Ba has 10 O (8 at 2.72 to 3.05 and 2 at 3.50 Å) [3 more O at 4.13 to 4.21 Å]. Ti has 5 O (1 at 1.69 and 4 at 1.97 Å) [TiO₅ square pyramid]. Ge has 4 O (1 at 1.71, 2 at 1.75 and 1 at 1.79 Å) [GeO₄ tetrahedron, angles 101 to 118°]. O1 has 1 Ti at 1.69 Å and 4 Ba at 3.50 Å. O2 has 2 Ge at 1.79 Å (132° apart) and 2 Ba at 2.81 Å. O3 has 1 Ge at 1.71 Å and 3 Ba (1 at 2.72 and 2 at 2.86 Å). O4 has 1 Ge at 1.75 Å, 1 Ti at 1.97 Å (Ge–O–Ti 135°) and 2 Ba at 2.81 and 3.05 Å. The shortest Ge–Ge distance is 3.27 Å, Ti–Ge 3.43 Å and Ba–Ge 3.53 Å.", "DFT ends in this structure both from the starting structure and from a learned potential's guess.", "Formation energy: −2.696 eV per atom, from bcc Ba (space group Im-3m), ω-Ti (space group P6/mmm, lower in r²SCAN than its usual form), Ge (space group Fd-3m) and O₂ molecules.", "Magnetism: no moments survive from a start with parallel spins.", "Band gap (r²SCAN): 4.50 eV, indirect, from a point near k = (0.25, 0.25, 0) to Γ. At their nearest, the two edges' k-points lie 0.25 Å⁻¹ apart. The least direct gap is 4.56 eV, at Γ. Here k is in the reciprocal axes of the conventional cell."]}, "run_times": {"this_calculation": ["r²SCAN single point, 2 runs (26 atoms, 24 k-points, spin-polarised): 41 to 42 s each on 4 vCPUs (Intel Xeon).", "r²SCAN relaxation, 2 runs (26 atoms): 20 s (24 k-points, 8 steps) and 25 s (90 k-points, 2 steps) on 16 vCPUs (Intel Xeon).", "r²SCAN relaxation (26 atoms, 16 k-points, 5 steps): 25 s on 4 vCPUs (Intel Xeon).", "r²SCAN single point with band energies, 2 runs (26 atoms, 24 k-points): 18 s (bands at 34 k-points) and 27 s (bands at 56 k-points) on 16 vCPUs (Intel Xeon).", "Together these used 31 vCPU-minutes."]}}